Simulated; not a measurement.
{"formula": "Mn3VCl8", "space_group": "R-3m", "property": "magnetic ground state among collinear orders", "method": {"name": "r²SCAN+U+rVV10 (U = 1.7 eV on Mn and 1 eV on V)", "program": "dft", "known_error": "On oxides and halides with a U in our tests, it told rightly whether a magnet has a net moment or is an antiferromagnet in 158 of 184, missed measured ordered moments by 0.3 μB on average, and gave an order to 10 of 11 that really have none. Its competing phases and elements may have used any of our builds. Put on one zero, their energies agreed within 0.13 meV per atom in nine of ten, but about one magnetic run in fifty ended in another state."}, "notes": ["The moments are spins alone, and a site's is that within a sphere whose radius is about 0.4 of its atom's shortest bond.", "A label such as Cl1 counts that element's sites, in the structure's order.", "In our tests on five chlorides and bromides, the gap in r²SCAN with a U was up to 1.5 eV too narrow."], "caution": "Some of these results are doubtful; see the notes after them.", "structure": {"cell": {"a": 7.32, "c": 17.476}, "sites": [["Mn", "9d", 0.5, 0, 0.5], ["V", "3b", 0, 0, 0.5], ["Cl", "6c", 0, 0, 0.2465], ["Cl", "18h", 0.1642, 0.8358, 0.5796]], "relaxed_in": "r²SCAN+U+rVV10 (U = 1.7 eV on Mn and 1 eV on V)", "starting_structure": "a calculated one from the Alexandria database"}, "values": {"magnetic_order": "antiferromagnetic", "kind_of_order_is_decided_in_this_method": false, "net_moment_μB_per_formula_unit": 0.0, "site_moments_μB": {"Mn": [4.49, -4.49], "V": [2.49, -2.49], "Cl1": [0.08, -0.08], "Cl2": [0.05, -0.05]}, "list_of_orders": [{"order": "the ground state's order (spins opposed in none of the Mn–Mn pairs at 3.68 Å, all of the Mn–V pairs at 3.68 Å and all of the Mn–Mn pairs at 6.18 Å)", "energy_meV_per_magnetic_atom": -7.1}, {"order": "Mn opposed to V (spins opposed in none of the Mn–Mn pairs at 3.68 Å, all of the Mn–V pairs at 3.68 Å and none of the Mn–Mn pairs at 6.18 Å)", "energy_meV_per_magnetic_atom": -6.7}, {"order": "spins opposed in 2/3 of the Mn–Mn pairs at 3.68 Å, 2/3 of the Mn–V pairs at 3.68 Å and 1/3 of the Mn–Mn pairs at 6.18 Å", "energy_meV_per_magnetic_atom": -4.3}, {"order": "parallel spins", "energy_meV_per_magnetic_atom": 0}]}, "ground_state": {"method": "r²SCAN+U+rVV10", "program": "dft", "energy_above_hull_meV_per_atom": 0}, "notes_on_the_results": {"notes": ["By their coarse meshes of k-points, the list's energies can be several meV off.", "The magnetic order is undecided, since the lowest states are too close to rank with confidence. One of them has a net moment of 12.0 μB per formula unit, and the values are for another. Spins are opposed in all of the Mn–V pairs at 3.66 Å.", "This is the lowest state found from 14 collinear starts. The list's distances and energies, per Mn or V atom, are from rougher runs with fewer k-points, on the structure relaxed from parallel spins. With the two compared states relaxed and with the full k-points, this state lies 7.9 meV per Mn or V atom below parallel spins. The gap depends on the order: in r²SCAN+U+rVV10 and on the same k-points, another state, with a net moment of 12.0 μB per formula unit, has a gap that is 0.10 eV narrower. The list leaves out further states, from −3.4 up."]}}